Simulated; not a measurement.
{"material": "amorphous SiO₂/largely crystalline HfO₂ with an oxide layer of 75% Ba and 25% Sc", "family": "dipole layers between amorphous silica and largely crystalline hafnia", "design": {"dopant": "Ba", "codopant": "Sc", "share": 25}, "added_cations_1e14_per_cm2": {"Ba": 5.44, "Sc": 1.81}, "method": "Learned potentials made this structure. NEP89 quenched the two films, and PET-MAD relaxed them, and then, with every mass set to 25 u, melted the middle of the stack at 5000 K, held it at 3200 K for 4.5 ps, cooled it to 1400 K in 9 ps and then to 100 K, and relaxed it. r²SCAN at 500 eV (PAW, Γ point, dipole correction) then relaxed it for up to 12 steps, towards 0.12 eV/Å. Atoms tagged 0 stayed where the potentials put them, and those tagged 2 moved as one body. The undoped stacks' and crystalline oxides' values were calculated beforehand in the DFT code, with the same PAW files. A threshold shift is the vacuum step of a blank, which is the same stack with a layer of HfO₂, less this stack's.", "check_against_measurements": "This method missed its check: for six elements, differences between mean shifts were 0.32 V off, where 0.25 was allowed and predicting no change gives 0.44. That supports a large change's direction, and not its size. The other quantities are unchecked. No measured shift was compared for Ba. Measured with Sc alone, in other stacks: −0.05 V for a whole film of its oxide, with fixed charge taken out (Adachi et al., ECS Transactions 11(4), 157, 2007).", "limits": "There is no silicon channel, gate metal or fixed charge, and the layer was put at the interface by hand. The potentials have no explicit long-range electrostatics. PET-MAD's energies favour large dipoles more than r²SCAN's do, so it probably exaggerates differences between layers. The slab's free faces can set its gap. The melt's height is fixed by an assumed volume for each oxide, which the added thickness mostly repeats.", "note": "This is one small glass. Its step scatters from glass to glass by 0.6 to 1.2 V, depending on the layer, so only the mean of many is a prediction. A state's shares are as the DFT code divides it among the atoms, and another division would give other shares.", "zero_of_the_shifts": "The blank only adds HfO₂ to HfO₂, which should shift nothing, yet its vacuum step lies 0.26 ± 0.05 V from that of the stack with no layer, for an unknown cause. So the zero of these shifts is unsure by about that much, and those from the blank were mostly more negative than the measured ones.", "threshold_shift_of_all_cells_V": {"mean": -1.13, "standard_error": 0.088, "cells": 126, "mean_from_the_stack_with_no_layer": -0.873}, "r2SCAN": {"vacuum_step_hafnia_less_silica_eV": -1.005, "slab_gap_eV": 4.1, "highest_filled_state_shares": {"Si": 0.04, "O": 0.95, "Hf": 0.0, "Ba": 0.01, "Sc": 0.0}, "lowest_empty_state_shares": {"Si": 0.03, "O": 0.55, "Hf": 0.11, "Ba": 0.29, "Sc": 0.01}, "threshold_shift_V": -1.017, "largest_force_left_eV_per_angstrom": 0.106, "dopants": {"Ba": {"effective_coordination_number": 5.44, "oxygen_bond_angstrom": 2.673, "share_of_its_oxygens_on_Si": 0.59, "share_of_its_oxygens_on_Hf": 0.41}, "Sc": {"effective_coordination_number": 4.69, "oxygen_bond_angstrom": 2.074, "share_of_its_oxygens_on_Si": 0.4, "share_of_its_oxygens_on_Hf": 0.6}}, "Si_O_Si_bridges": 43, "oxygens_on_one_Si": 10, "O_O_bonds": 0}, "structure_from_the_learned_potentials": {"cell_angstrom": [10.5, 10.5, 30.0], "elements": "Si O Si O Si O Si Si O O O Si O Si O O O Si O O O O Si O Si O O O O Si O O O O O O Si Si Si Si Si O O O O O Si O O O O O O O O O Si O O O Si Si O O O Si O Si O O Si Si O O Hf Hf O O Hf O Hf O O O O Hf Hf O Hf O Hf O O Hf O O O O O Hf O Hf O O O O Hf O O O O Hf O O Hf O O Hf Hf O O Hf O Hf Hf O Hf O O O Hf O O O Hf O O O O O O Hf Hf O O O Ba Sc O Ba O Ba O Ba O Ba Sc Ba O O O", "tags": "01010000111111011111110110011001001011101000011110000010000101001101001012122112212112211222111221112121111122121111221112221212122122122212122211111111111111111", "positions_angstrom": [[3.743, 9.258, 7.532], [5.963, 2.435, 11.244], [0.996, 9.025, 6.69], [3.684, 1.242, 10.949], [5.669, 6.847, 7.698], [3.729, 0.395, 7.745], [1.188, 6.043, 6.371], [9.689, 3.949, 6.139], [8.471, 9.09, 13.197], [4.902, 5.335, 12.909], [3.098, 3.548, 13.682], [8.74, 1.204, 9.624], [1.569, 7.579, 10.582], [3.471, 4.506, 12.492], [6.398, 7.084, 9.123], [8.436, 9.271, 15.784], [2.133, 0.354, 12.981], [7.786, 1.526, 15.147], [0.291, 4.512, 10.131], [8.596, 0.055, 10.679], [10.178, 3.674, 12.588], [1.211, 2.139, 11.114], [3.985, 4.706, 6.492], [9.085, 0.925, 14.327], [2.16, 0.875, 11.408], [5.349, 4.508, 5.566], [6.988, 3.467, 7.4], [9.092, 2.609, 10.453], [2.305, 8.207, 13.064], [10.188, 5.199, 8.805], [9.614, 4.097, 7.767], [0.311, 9.448, 14.364], [8.946, 6.193, 9.09], [3.477, 3.138, 6.731], [7.668, 3.136, 15.09], [4.702, 2.614, 8.812], [5.458, 6.53, 11.944], [7.971, 7.616, 12.739], [4.583, 2.574, 10.468], [4.295, 1.884, 7.428], [10.484, 3.221, 11.103], [2.595, 9.152, 6.383], [4.532, 5.652, 7.743], [8.241, 4.316, 5.434], [0.747, 9.041, 8.301], [3.749, 3.883, 11.012], [2.555, 7.202, 11.81], [8.34, 7.593, 11.129], [8.316, 6.399, 13.668], [8.18, 1.117, 6.396], [0.695, 7.567, 6.024], [9.844, 1.242, 8.405], [0.072, 10.287, 6.202], [0.232, 5.026, 5.553], [1.663, 10.147, 10.498], [2.716, 5.594, 5.967], [6.854, 4.629, 6.249], [5.634, 1.477, 6.616], [7.288, 1.22, 8.807], [6.634, 5.746, 11.039], [9.772, 1.103, 6.754], [9.229, 9.769, 14.479], [5.046, 8.304, 7.195], [3.22, 8.6, 8.925], [6.282, 7.738, 12.675], [7.67, 6.635, 10.015], [6.85, 6.189, 6.758], [1.744, 8.846, 9.565], [0.929, 5.877, 7.982], [10.278, 2.436, 5.956], [1.89, 9.534, 13.946], [7.044, 1.832, 7.31], [9.084, 1.306, 20.884], [3.051, 3.075, 22.553], [2.878, 3.052, 20.445], [1.802, 6.567, 24.14], [5.906, 4.822, 24.563], [9.521, 3.401, 18.774], [2.716, 10.058, 20.386], [0.656, 4.818, 24.566], [1.803, 3.069, 24.14], [5.728, 8.48, 17.15], [8.3, 3.069, 22.554], [4.392, 1.353, 20.897], [9.506, 4.911, 20.955], [9.714, 8.317, 23.035], [7.052, 3.07, 24.14], [2.336, 1.682, 16.36], [5.338, 1.335, 19.088], [0.658, 8.318, 24.56], [4.465, 8.321, 23.035], [5.58, 10.071, 22.75], [4.252, 3.152, 18.885], [8.04, 3.375, 17.289], [1.721, 4.613, 19.917], [0.658, 1.32, 24.562], [8.3, 6.573, 22.553], [9.353, 9.621, 18.741], [1.643, 4.83, 16.798], [5.562, 8.319, 19.226], [3.099, 4.823, 24.512], [8.196, 6.554, 20.407], [0.328, 6.566, 22.75], [6.348, 4.473, 17.313], [4.244, 6.509, 18.85], [1.569, 6.806, 18.62], [8.311, 9.963, 20.337], [9.532, 6.639, 18.768], [0.33, 3.07, 22.749], [3.049, 10.069, 22.552], [1.862, 1.377, 20.302], [9.715, 4.818, 23.036], [4.149, 10.04, 18.987], [7.026, 8.333, 20.64], [8.453, 3.207, 20.474], [4.204, 8.209, 20.833], [8.35, 1.323, 24.511], [1.801, 10.068, 24.137], [0.294, 8.338, 19.207], [1.666, 8.3, 20.731], [6.49, 0.662, 14.778], [9.715, 1.32, 23.036], [5.907, 1.32, 24.565], [7.051, 6.57, 24.138], [5.57, 4.88, 19.2], [3.1, 8.32, 24.51], [2.826, 6.537, 20.352], [3.099, 1.322, 24.505], [9.531, 8.276, 20.913], [8.346, 4.821, 24.508], [4.465, 4.821, 23.036], [4.178, 4.871, 20.894], [8.35, 8.32, 24.512], [8.299, 10.071, 22.554], [0.371, 5.028, 18.267], [5.579, 3.07, 22.751], [3.05, 6.57, 22.553], [5.908, 8.323, 24.562], [6.966, 2.628, 19.137], [0.326, 10.069, 22.75], [9.396, 4.701, 16.684], [4.467, 1.32, 23.034], [7.053, 10.07, 24.141], [5.579, 6.572, 22.748], [6.718, 10.289, 19.026], [7.015, 4.782, 20.577], [4.395, 3.03, 15.826], [2.939, 0.08, 17.049], [2.346, 5.692, 12.332], [3.031, 6.946, 16.524], [6.759, 6.609, 18.9], [6.43, 10.477, 11.789], [2.726, 9.431, 15.326], [0.729, 3.178, 14.909], [5.034, 0.945, 17.127], [7.859, 6.787, 16.372], [6.666, 10.156, 16.737], [7.669, 3.904, 12.609], [8.044, 1.376, 16.773], [1.691, 9.666, 18.497], [4.144, 7.271, 11.329]]}, "structure_after_r2SCAN": {"cell_angstrom": [10.5, 10.5, 30.0], "elements": "Si O Si O Si O Si Si O O O Si O Si O O O Si O O O O Si O Si O O O O Si O O O O O O Si Si Si Si Si O O O O O Si O O O O O O O O O Si O O O Si Si O O O Si O Si O O Si Si O O Hf Hf O O Hf O Hf O O O O Hf Hf O Hf O Hf O O Hf O O O O O Hf O Hf O O O O Hf O O O O Hf O O Hf O O Hf Hf O O Hf O Hf Hf O Hf O O O Hf O O O Hf O O O O O O Hf Hf O O O Ba Sc O Ba O Ba O Ba O Ba Sc Ba O O O", "tags": "01010000111111011111110110011001001011101000011110000010000101001101001012122112212112211222111221112121111122121111221112221212122122122212122211111111111111111", "positions_angstrom": [[3.743, 9.258, 7.532], [5.951, 2.33, 11.235], [0.996, 9.025, 6.69], [3.656, 1.188, 10.903], [5.669, 6.847, 7.698], [3.729, 0.395, 7.745], [1.188, 6.043, 6.371], [9.689, 3.949, 6.139], [8.519, 8.981, 13.138], [4.923, 5.266, 12.89], [3.127, 3.463, 13.63], [8.739, 1.203, 9.621], [1.579, 7.496, 10.517], [3.492, 4.443, 12.463], [6.398, 7.084, 9.123], [8.606, 9.094, 15.696], [2.101, 0.326, 12.95], [8.023, 1.353, 14.986], [0.302, 4.5, 10.115], [8.629, 0.052, 10.673], [10.19, 3.631, 12.562], [1.2, 2.104, 11.057], [3.985, 4.706, 6.492], [9.367, 0.728, 14.261], [2.136, 0.836, 11.375], [5.349, 4.508, 5.566], [6.988, 3.467, 7.4], [9.091, 2.616, 10.422], [2.526, 8.197, 12.888], [10.188, 5.199, 8.805], [9.614, 4.097, 7.767], [0.439, 9.126, 14.229], [8.946, 6.193, 9.09], [3.477, 3.138, 6.731], [7.999, 2.962, 14.937], [4.702, 2.614, 8.812], [5.486, 6.428, 11.89], [7.975, 7.527, 12.692], [4.578, 2.512, 10.46], [4.295, 1.884, 7.428], [10.492, 3.203, 11.075], [2.595, 9.152, 6.383], [4.532, 5.652, 7.743], [8.241, 4.316, 5.434], [0.747, 9.041, 8.301], [3.768, 3.836, 10.982], [2.622, 7.109, 11.696], [8.302, 7.588, 11.084], [8.338, 6.281, 13.567], [8.18, 1.117, 6.396], [0.695, 7.567, 6.024], [9.844, 1.242, 8.405], [0.072, 10.287, 6.202], [0.232, 5.026, 5.553], [1.63, 10.087, 10.505], [2.716, 5.594, 5.967], [6.854, 4.629, 6.249], [5.634, 1.477, 6.616], [7.288, 1.22, 8.807], [6.666, 5.664, 10.987], [9.772, 1.103, 6.754], [9.39, 9.576, 14.382], [5.046, 8.304, 7.195], [3.22, 8.6, 8.925], [6.278, 7.636, 12.656], [7.663, 6.604, 9.991], [6.85, 6.189, 6.758], [1.736, 8.805, 9.56], [0.929, 5.877, 7.982], [10.278, 2.436, 5.956], [1.997, 9.428, 13.827], [7.044, 1.832, 7.31], [9.338, 1.124, 20.672], [3.283, 2.9, 22.334], [3.129, 2.865, 20.234], [2.034, 6.392, 23.921], [6.138, 4.647, 24.344], [9.785, 3.198, 18.567], [2.949, 9.86, 20.178], [0.888, 4.643, 24.347], [2.035, 2.895, 23.92], [5.889, 8.299, 16.941], [8.533, 2.894, 22.335], [4.653, 1.202, 20.68], [9.755, 4.74, 20.732], [9.946, 8.142, 22.816], [7.285, 2.895, 23.921], [2.458, 1.545, 16.293], [5.578, 1.172, 18.862], [0.89, 8.143, 24.341], [4.697, 8.147, 22.816], [5.812, 9.896, 22.531], [4.491, 2.99, 18.662], [8.279, 3.188, 17.109], [1.972, 4.429, 19.72], [0.89, 1.145, 24.344], [8.532, 6.398, 22.334], [9.611, 9.457, 18.534], [1.932, 4.626, 16.639], [5.788, 8.164, 19.03], [3.331, 4.648, 24.293], [8.434, 6.382, 20.201], [0.56, 6.391, 22.531], [6.599, 4.297, 17.129], [4.466, 6.332, 18.636], [1.794, 6.617, 18.415], [8.552, 9.799, 20.104], [9.756, 6.459, 18.56], [0.562, 2.895, 22.53], [3.281, 9.894, 22.333], [2.126, 1.192, 20.055], [9.947, 4.643, 22.818], [4.384, 9.881, 18.784], [7.262, 8.177, 20.42], [8.717, 3.022, 20.258], [4.432, 8.04, 20.614], [8.582, 1.148, 24.292], [2.033, 9.893, 23.918], [0.523, 8.146, 19.01], [1.891, 8.105, 20.535], [6.737, 0.515, 14.533], [9.947, 1.145, 22.817], [6.139, 1.145, 24.346], [7.283, 6.396, 23.92], [5.811, 4.72, 19.014], [3.332, 8.145, 24.291], [3.05, 6.347, 20.138], [3.331, 1.147, 24.286], [9.761, 8.106, 20.697], [8.579, 4.646, 24.289], [4.697, 4.646, 22.817], [4.428, 4.695, 20.68], [8.582, 8.146, 24.293], [8.531, 9.896, 22.335], [0.617, 4.839, 18.067], [5.811, 2.895, 22.532], [3.282, 6.395, 22.334], [6.14, 8.148, 24.343], [7.212, 2.44, 18.95], [0.558, 9.894, 22.531], [9.643, 4.529, 16.51], [4.699, 1.145, 22.815], [7.285, 9.895, 23.922], [5.811, 6.397, 22.529], [6.943, 10.106, 18.785], [7.273, 4.605, 20.359], [4.391, 3.011, 15.831], [3.14, -0.054, 16.902], [2.372, 5.636, 12.3], [3.252, 6.846, 16.33], [6.975, 6.446, 18.716], [6.445, 10.366, 11.76], [2.871, 9.338, 15.176], [0.802, 2.992, 14.799], [5.221, 0.812, 16.907], [8.085, 6.598, 16.249], [6.819, 9.979, 16.515], [7.67, 3.799, 12.545], [8.185, 1.182, 16.617], [1.944, 9.441, 18.298], [4.195, 7.1, 11.174]]}, "run_times": ["melt and quench of 2 cells with the learned potential PET-MAD, 64 runs (161 atoms): 2,143 to 4,355 s each on 4 vCPUs (AMD EPYC, Intel Xeon).", "r²SCAN relaxation, 127 runs (161 atoms): 105 to 1,159 s each on 16 vCPUs (AMD EPYC, Intel Xeon).", "HSE06 single point, 4 runs (161 atoms): 403 to 1,160 s each on 16 vCPUs (AMD EPYC, Intel Xeon)."]}